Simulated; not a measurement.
{"material": "amorphous SiO₂/largely crystalline HfO₂ with an oxide layer of 50% Mo and 50% Zr", "family": "dipole layers between amorphous silica and largely crystalline hafnia", "design": {"dopant": "Zr", "codopant": "Mo", "share": 50}, "added_cations_1e14_per_cm2": {"Mo": 3.63, "Zr": 3.63}, "method": "Learned potentials made this structure. NEP89 quenched the two films, and PET-MAD relaxed them, and then, with every mass set to 25 u, melted the middle of the stack at 5000 K, held it at 3200 K for 4.5 ps, cooled it to 1400 K in 9 ps and then to 100 K, and relaxed it. r²SCAN at 500 eV (PAW, Γ point, dipole correction) then relaxed it for up to 12 steps, towards 0.12 eV/Å. Atoms tagged 0 stayed where the potentials put them, and those tagged 2 moved as one body. The undoped stacks' and crystalline oxides' values were calculated beforehand in the DFT code, with the same PAW files. A threshold shift is the vacuum step of a blank, which is the same stack with a layer of HfO₂, less this stack's.", "check_against_measurements": "This method missed its check: for six elements, differences between mean shifts were 0.32 V off, where 0.25 was allowed and predicting no change gives 0.44. That supports a large change's direction, and not its size. The other quantities are unchecked. No measured shift was compared for Mo. No measured shift was compared for Zr.", "limits": "There is no silicon channel, gate metal or fixed charge, and the layer was put at the interface by hand. The potentials have no explicit long-range electrostatics. PET-MAD's energies favour large dipoles more than r²SCAN's do, so it probably exaggerates differences between layers. The slab's free faces can set its gap. The melt's height is fixed by an assumed volume for each oxide, which the added thickness mostly repeats.", "note": "This is one small glass. Its step scatters from glass to glass by 0.6 to 1.2 V, depending on the layer, so only the mean of many is a prediction. A state's shares are as the DFT code divides it among the atoms, and another division would give other shares.", "zero_of_the_shifts": "The blank only adds HfO₂ to HfO₂, which should shift nothing, yet its vacuum step lies 0.26 ± 0.05 V from that of the stack with no layer, for an unknown cause. So the zero of these shifts is unsure by about that much, and those from the blank were mostly more negative than the measured ones. This layer's mean shift is negative from the blank and positive from the stack with no layer, so the calculation doesn't show which way it moves a threshold.", "threshold_shift_of_all_cells_V": {"mean": -0.153, "standard_error": 0.071, "cells": 123, "mean_from_the_stack_with_no_layer": 0.115}, "r2SCAN": {"vacuum_step_hafnia_less_silica_eV": -2.555, "slab_gap_eV": 2.815, "highest_filled_state_shares": {"Si": 0.02, "O": 0.95, "Hf": 0.01, "Mo": 0.0, "Zr": 0.02}, "lowest_empty_state_shares": {"Si": 0.0, "O": 0.41, "Hf": 0.03, "Mo": 0.54, "Zr": 0.02}, "threshold_shift_V": 1.159, "largest_force_left_eV_per_angstrom": 0.097, "dopants": {"Mo": {"effective_coordination_number": 4.24, "oxygen_bond_angstrom": 1.801, "share_of_its_oxygens_on_Si": 0.12, "share_of_its_oxygens_on_Hf": 0.38}, "Zr": {"effective_coordination_number": 5.26, "oxygen_bond_angstrom": 2.091, "share_of_its_oxygens_on_Si": 0.21, "share_of_its_oxygens_on_Hf": 0.53}}, "Si_O_Si_bridges": 44, "oxygens_on_one_Si": 8, "O_O_bonds": 0}, "structure_from_the_learned_potentials": {"cell_angstrom": [10.5, 10.5, 30.0], "elements": "Si O O Si O O O O O O O O O O Si O O O O Si O Si O Si O O O Si O O Si O Si Si O O O O O Si O O Si Si Si Si Si O O O O O O Si Si O O O Si Si Si Si O O O O O O Si Si O O O O Hf O O Hf Hf O O Hf O O O O O Hf Hf O O Hf Hf O O Hf O O O O O Hf O O O Hf Hf Hf O O Hf O O O Hf O O O O O O O O Hf O Hf Hf Hf Hf O O O O O O O O Hf Hf Hf Hf O O O O O O O Mo O O O Mo O Mo O Zr O O O O Mo O O Zr O Zr O O O Zr O", "tags": "1001111100110100100000001010110110011001000101000001100100111100111110012212212222211111122211212111212122211212122211221122112121112212122211111111111111111111111111111111", "positions_angstrom": [[6.0, 5.664, 9.834], [6.033, 1.217, 6.331], [3.886, 8.082, 8.647], [3.482, 5.125, 11.732], [10.197, 0.694, 12.715], [0.494, 6.674, 11.982], [9.61, 0.59, 10.175], [7.244, 4.72, 10.271], [4.447, 2.524, 8.057], [1.002, 2.716, 5.294], [2.269, 1.284, 12.479], [6.717, 2.168, 10.233], [8.086, 0.843, 8.016], [1.409, 7.64, 9.735], [3.244, 1.565, 8.587], [6.092, 9.52, 7.863], [2.304, 5.311, 10.643], [9.304, 9.105, 8.065], [6.905, 5.936, 6.059], [1.547, 9.244, 5.898], [5.449, 5.414, 8.31], [9.769, 4.477, 8.526], [0.288, 3.91, 7.426], [2.596, 6.413, 6.021], [4.809, 1.215, 11.809], [10.462, 9.365, 5.618], [7.851, 9.38, 10.104], [6.982, 0.121, 7.033], [4.838, 5.506, 10.944], [3.542, 3.549, 12.137], [2.14, 1.703, 5.909], [8.936, 2.786, 11.489], [6.647, 8.545, 10.73], [4.805, 9.402, 8.834], [7.857, 9.764, 5.964], [8.907, 3.216, 8.998], [5.352, 7.433, 14.363], [8.753, 5.523, 7.836], [1.642, 5.239, 5.422], [3.407, 2.023, 11.629], [5.622, 3.816, 6.158], [9.032, 7.354, 6.002], [8.516, 5.862, 6.272], [6.352, 1.705, 11.774], [4.952, 2.414, 6.506], [9.094, 1.152, 11.638], [9.152, 8.893, 6.43], [4.192, 6.049, 6.001], [2.104, 0.169, 5.356], [2.278, 7.878, 5.316], [9.487, 4.816, 5.411], [2.885, 1.961, 10.092], [7.003, 5.808, 13.102], [5.515, 5.344, 6.674], [2.284, 7.912, 8.398], [5.298, 9.393, 10.371], [2.138, 6.531, 7.576], [2.01, 1.713, 7.545], [8.744, 10.248, 9.088], [6.814, 7.328, 13.566], [0.993, 6.242, 10.504], [7.923, 3.267, 10.263], [3.814, 0.082, 8.425], [1.738, 9.137, 7.501], [10.429, 5.318, 9.731], [7.59, 0.676, 12.131], [6.574, 7.162, 9.912], [6.012, 0.157, 17.177], [1.199, 0.307, 13.143], [0.465, 4.179, 5.836], [3.65, 2.209, 5.559], [0.291, 7.663, 15.098], [7.232, 10.096, 24.64], [1.984, 3.085, 24.657], [7.4, 8.2, 20.561], [1.984, 10.09, 24.645], [4.427, 6.582, 24.706], [10.122, 6.697, 19.227], [5.856, 3.085, 23.166], [9.671, 3.089, 24.703], [7.231, 3.093, 24.633], [0.611, 10.091, 23.173], [9.673, 6.592, 24.697], [3.569, 10.089, 20.766], [6.106, 1.481, 19.232], [9.119, 0.907, 19.819], [7.881, 7.723, 14.712], [4.714, 3.172, 19.289], [7.27, 4.865, 20.615], [1.984, 6.592, 24.656], [4.427, 3.08, 24.701], [0.613, 3.092, 23.182], [10.106, 2.843, 19.16], [3.031, 5.094, 16.117], [9.996, 4.84, 22.888], [2.376, 8.344, 20.577], [2.02, 8.338, 22.694], [2.695, 10.069, 16.941], [7.015, 2.241, 15.306], [6.436, 10.086, 20.923], [7.268, 8.34, 22.688], [6.915, 4.134, 14.21], [9.994, 8.341, 22.882], [8.568, 6.365, 20.503], [2.023, 4.843, 22.7], [8.526, 8.34, 24.27], [3.276, 1.333, 24.279], [7.446, 1.526, 20.629], [6.035, 3.151, 21.07], [7.27, 4.848, 22.684], [2.312, 1.328, 20.519], [4.427, 10.083, 24.704], [6.135, 8.268, 19.06], [9.673, 10.09, 24.696], [8.523, 1.34, 24.267], [7.267, 1.341, 22.682], [4.944, 6.713, 17.049], [6.044, 6.61, 21.042], [9.995, 1.344, 22.883], [4.74, 1.334, 22.882], [3.393, 6.567, 20.772], [10.486, 9.61, 17.114], [4.745, 4.836, 22.891], [3.276, 8.332, 24.279], [8.533, 3.332, 20.375], [2.107, 4.84, 20.561], [8.523, 4.84, 24.271], [4.757, 6.588, 19.24], [5.857, 10.086, 23.171], [3.676, 1.36, 18.945], [1.09, 8.209, 18.909], [0.983, 10.042, 20.909], [2.02, 1.345, 22.694], [4.743, 8.334, 22.888], [6.024, 4.896, 19.086], [7.233, 6.592, 24.65], [0.984, 1.347, 18.902], [0.614, 6.591, 23.179], [5.862, 6.586, 23.176], [3.279, 4.834, 24.284], [10.407, 10.058, 19.066], [0.887, 6.702, 21.036], [8.406, 4.842, 15.307], [0.019, 3.606, 17.256], [9.13, 8.661, 19.732], [6.785, 8.343, 12.316], [8.219, 2.266, 17.804], [5.341, 2.978, 17.292], [2.607, 1.083, 15.948], [0.906, 6.214, 17.217], [0.383, 4.8, 19.418], [8.843, 6.724, 17.697], [4.334, 6.362, 15.466], [3.661, 8.356, 18.909], [6.68, 1.826, 16.992], [3.144, 6.073, 13.03], [9.094, 6.585, 15.769], [4.039, 1.185, 15.082], [1.273, 0.674, 14.764], [6.465, 3.003, 12.695], [3.315, 3.12, 20.802], [1.291, 4.561, 16.391], [0.642, 4.893, 14.842], [0.811, 2.924, 20.981], [1.548, 7.358, 13.511], [2.848, 7.573, 15.302], [4.945, 10.106, 19.159], [3.437, 4.854, 18.947], [2.239, 2.723, 16.559], [5.228, 4.874, 14.945], [1.43, 8.34, 16.772], [1.603, 9.262, 12.987]]}, "structure_after_r2SCAN": {"cell_angstrom": [10.5, 10.5, 30.0], "elements": "Si O O Si O O O O O O O O O O Si O O O O Si O Si O Si O O O Si O O Si O Si Si O O O O O Si O O Si Si Si Si Si O O O O O O Si Si O O O Si Si Si Si O O O O O O Si Si O O O O Hf O O Hf Hf O O Hf O O O O O Hf Hf O O Hf Hf O O Hf O O O O O Hf O O O Hf Hf Hf O O Hf O O O Hf O O O O O O O O Hf O Hf Hf Hf Hf O O O O O O O O Hf Hf Hf Hf O O O O O O O Mo O O O Mo O Mo O Zr O O O O Mo O O Zr O Zr O O O Zr O", "tags": "1001111100110100100000001010110110011001000101000001100100111100111110012212212222211111122211212111212122211212122211221122112121112212122211111111111111111111111111111111", "positions_angstrom": [[5.993, 5.647, 9.835], [6.033, 1.217, 6.331], [3.886, 8.082, 8.647], [3.477, 5.109, 11.743], [10.184, 0.64, 12.703], [0.506, 6.659, 12.011], [9.602, 0.582, 10.173], [7.239, 4.707, 10.279], [4.447, 2.524, 8.057], [1.002, 2.716, 5.294], [2.249, 1.232, 12.438], [6.723, 2.16, 10.238], [8.086, 0.843, 8.016], [1.412, 7.638, 9.743], [3.244, 1.565, 8.587], [6.092, 9.52, 7.863], [2.302, 5.318, 10.661], [9.304, 9.105, 8.065], [6.905, 5.936, 6.059], [1.547, 9.244, 5.898], [5.449, 5.414, 8.31], [9.769, 4.477, 8.526], [0.288, 3.91, 7.426], [2.596, 6.413, 6.021], [4.796, 1.222, 11.798], [10.462, 9.365, 5.618], [7.856, 9.365, 10.099], [6.982, 0.121, 7.033], [4.836, 5.454, 10.947], [3.49, 3.534, 12.17], [2.14, 1.703, 5.909], [8.931, 2.77, 11.5], [6.644, 8.544, 10.721], [4.805, 9.402, 8.834], [7.857, 9.764, 5.964], [8.916, 3.213, 9.007], [5.417, 7.507, 14.416], [8.753, 5.523, 7.836], [1.642, 5.239, 5.422], [3.388, 2.015, 11.624], [5.622, 3.816, 6.158], [9.032, 7.354, 6.002], [8.516, 5.862, 6.272], [6.34, 1.699, 11.772], [4.952, 2.414, 6.506], [9.083, 1.132, 11.634], [9.152, 8.893, 6.43], [4.192, 6.049, 6.001], [2.104, 0.169, 5.356], [2.278, 7.878, 5.316], [9.487, 4.816, 5.411], [2.88, 1.978, 10.086], [6.956, 5.829, 13.076], [5.515, 5.344, 6.674], [2.284, 7.912, 8.398], [5.3, 9.396, 10.371], [2.138, 6.531, 7.576], [2.01, 1.713, 7.545], [8.738, 10.244, 9.08], [6.838, 7.352, 13.55], [0.99, 6.245, 10.512], [7.927, 3.26, 10.265], [3.814, 0.082, 8.425], [1.738, 9.137, 7.501], [10.426, 5.318, 9.74], [7.577, 0.67, 12.134], [6.553, 7.149, 9.934], [5.94, 0.273, 17.244], [1.192, 0.246, 13.103], [0.465, 4.179, 5.836], [3.65, 2.209, 5.559], [0.342, 7.82, 15.182], [7.148, 10.239, 24.678], [1.9, 3.228, 24.695], [7.301, 8.344, 20.587], [1.901, 10.232, 24.683], [4.344, 6.725, 24.744], [10.04, 6.848, 19.259], [5.773, 3.228, 23.204], [9.588, 3.232, 24.741], [7.148, 3.235, 24.671], [0.528, 10.233, 23.212], [9.59, 6.735, 24.735], [3.475, 10.222, 20.783], [6.044, 1.636, 19.253], [9.032, 1.052, 19.85], [7.983, 7.712, 14.626], [4.624, 3.307, 19.33], [7.177, 5.0, 20.654], [1.9, 6.735, 24.694], [4.344, 3.223, 24.739], [0.53, 3.234, 23.22], [10.017, 2.992, 19.154], [3.085, 5.07, 16.07], [9.913, 4.982, 22.926], [2.289, 8.48, 20.612], [1.937, 8.48, 22.732], [2.794, 10.162, 16.896], [6.937, 2.314, 15.357], [6.344, 10.23, 20.948], [7.185, 8.482, 22.727], [6.913, 4.165, 14.18], [9.911, 8.484, 22.92], [8.452, 6.51, 20.476], [1.94, 4.985, 22.739], [8.443, 8.483, 24.309], [3.192, 1.475, 24.317], [7.364, 1.668, 20.66], [5.944, 3.29, 21.113], [7.186, 4.99, 22.722], [2.223, 1.472, 20.56], [4.343, 10.225, 24.742], [6.046, 8.396, 19.096], [9.59, 10.233, 24.734], [8.44, 1.483, 24.306], [7.183, 1.483, 22.72], [4.902, 6.787, 17.106], [5.952, 6.751, 21.082], [9.912, 1.486, 22.922], [4.657, 1.476, 22.92], [3.3, 6.7, 20.799], [10.544, 9.82, 17.163], [4.662, 4.979, 22.929], [3.192, 8.475, 24.317], [8.434, 3.478, 20.374], [2.005, 4.97, 20.593], [8.44, 4.982, 24.309], [4.664, 6.72, 19.269], [5.774, 10.229, 23.209], [3.597, 1.502, 18.994], [1.006, 8.36, 18.958], [0.887, 10.182, 20.956], [1.936, 1.488, 22.732], [4.66, 8.476, 22.926], [5.928, 5.027, 19.13], [7.15, 6.734, 24.688], [0.905, 1.504, 18.959], [0.531, 6.733, 23.217], [5.779, 6.729, 23.214], [3.195, 4.976, 24.322], [10.325, 10.198, 19.103], [0.798, 6.846, 21.08], [8.43, 4.845, 15.246], [0.053, 3.812, 17.296], [9.014, 8.799, 19.709], [6.78, 8.368, 12.31], [8.168, 2.42, 17.821], [5.27, 3.098, 17.328], [2.596, 1.153, 15.868], [1.095, 6.334, 17.302], [0.269, 4.945, 19.477], [8.948, 6.787, 17.621], [4.375, 6.439, 15.49], [3.565, 8.481, 18.927], [6.609, 1.949, 17.044], [3.174, 6.071, 13.048], [9.18, 6.574, 15.689], [4.001, 1.347, 14.972], [1.283, 0.611, 14.724], [6.448, 2.988, 12.709], [3.231, 3.259, 20.849], [1.338, 4.733, 16.41], [0.624, 5.246, 14.894], [0.725, 3.077, 21.028], [1.546, 7.31, 13.553], [2.887, 7.602, 15.34], [4.854, 10.243, 19.157], [3.327, 4.969, 18.979], [2.132, 2.76, 16.458], [5.297, 4.955, 15.007], [1.451, 8.501, 16.812], [1.602, 9.2, 12.96]]}, "run_times": ["melt and quench of 2 cells with the learned potential PET-MAD, 64 runs (172 atoms): 2,144 to 6,633 s each on 4 vCPUs (AMD EPYC, Intel Xeon).", "r²SCAN relaxation, 127 runs (172 atoms): 118 to 975 s each on 16 vCPUs (AMD EPYC, Intel Xeon).", "HSE06 single point, 4 runs (172 atoms): 532 to 841 s each on 16 vCPUs (AMD EPYC)."]}